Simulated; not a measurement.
{"series": "A radical breaks one of a surface atom's bonds (the etchant: Cl; the surface: Ge(110), with one H on each top Ge atom; the site: 1; the atom's end groups at first: Cl; the atom that the radical attacks: the reacting one; the kind of bond: one to the solid; the earlier steps' gas: HCl)", "what_changes": "the number of earlier steps on that atom, and where an atom has unlike bonds the one that breaks", "about": "These values are gathered from the members' own records, and the series may have further members that aren't given here. A pair of members is compared in the methods that have both. The methods disagree on it if two put it in opposite orders, each by more than any stated margin, and it's otherwise too close to tell if one is within that margin. Signs are counted likewise. A percentage is null where the mean size is within the margin. Agreement between methods doesn't show that they're right.", "quantities": [{"quantity": "the largest rise on the whole way from the reactants to the products, any desorption included, in eV", "methods_and_checks": [{"for": ["0, (*Ge)(*GeH)₂GeCl, bond to *Ge (a back bond)"], "about": "Plane-wave PAW DFT on slabs in the DFT code, with no zero-point terms. A learned potential proposed the structures, r²SCAN+rVV10 converged them, and any other method is a single point on those. For five abstractions of H from silanes and germane by H or Br atoms in the gas, whose measured activation energies are 0.03 to 0.22 eV, r²SCAN+rVV10 and HSE06-D3(BJ) gave no barrier, and CCSD(T) on r²SCAN+rVV10's paths was 67% too low, so all missed our mark. The highest step of one atom's removal didn't predict the measured activation energies of eight whole etches of Si and SiO₂, and missed our mark. Three of those, all by halogens or their atoms, had a stage for which no path to a stable product was found, and the other five were off by 0.8 eV on average (about 80%). RPBE has no dispersion term, so can put a state that dispersion binds, as it does a large adsorbed molecule, far too high. The methods' agreement is therefore also counted without it. A value “on a cluster” is a hybrid's on the slab, corrected to the named method on a cluster that is cut from it, and so isn't independent of that hybrid's."}, {"for": ["1, (*Ge)(*GeH)GeCl₂, bond to *Ge (a back bond)", "1, (*Ge)(*GeH)GeCl₂, bond to *GeH (a chain bond)"], "about": "Plane-wave PAW DFT on slabs in the DFT code, with no zero-point terms. A learned potential proposed the structures, r²SCAN+rVV10 converged them, and any other method is a single point on those. For five abstractions of H from silanes and germane by H or Br atoms in the gas, whose measured activation energies are 0.03 to 0.22 eV, r²SCAN+rVV10 and HSE06-D3(BJ) gave no barrier, and CCSD(T) on r²SCAN+rVV10's paths was 67% too low, so all missed our mark. The highest step of one atom's removal didn't predict the measured activation energies of eight whole etches of Si and SiO₂, and missed our mark. Three of those, all by halogens or their atoms, had a stage for which no path to a stable product was found, and the other five were off by 0.8 eV on average (about 80%). RPBE has no dispersion term, so can put a state that dispersion binds, as it does a large adsorbed molecule, far too high. The methods' agreement is therefore also counted without it."}], "members": [{"member": "0, (*Ge)(*GeH)₂GeCl, bond to *Ge (a back bond)", "note": "No saddle was found. Its own record lists a doubt.", "r²SCAN+rVV10": 0.0}, {"member": "1, (*Ge)(*GeH)GeCl₂, bond to *Ge (a back bond)", "note": "No saddle was found. Its own record lists a doubt. Earlier steps pressed their atoms into a tight place, and the value includes the relief of any strain there. Its path was found by leading the etchant in along one line, and a free one may react elsewhere first.", "r²SCAN+rVV10": 0.0}, {"member": "1, (*Ge)(*GeH)GeCl₂, bond to *GeH (a chain bond)", "note": "No path was found. Earlier steps pressed their atoms into a tight place, and the value includes the relief of any strain there."}]}, {"quantity": "the reaction energy, in eV", "methods_and_checks": [{"for": ["0, (*Ge)(*GeH)₂GeCl, bond to *Ge (a back bond)"], "about": "Plane-wave PAW DFT on slabs in the DFT code, with no zero-point terms. A learned potential proposed the structures, r²SCAN+rVV10 converged them, and any other method is a single point on those. For five abstractions of H from silanes and germane by H or Br atoms in the gas, whose measured activation energies are 0.03 to 0.22 eV, r²SCAN+rVV10 and HSE06-D3(BJ) gave no barrier, and CCSD(T) on r²SCAN+rVV10's paths was 67% too low, so all missed our mark. The highest step of one atom's removal didn't predict the measured activation energies of eight whole etches of Si and SiO₂, and missed our mark. Three of those, all by halogens or their atoms, had a stage for which no path to a stable product was found, and the other five were off by 0.8 eV on average (about 80%). RPBE has no dispersion term, so can put a state that dispersion binds, as it does a large adsorbed molecule, far too high. The methods' agreement is therefore also counted without it. A value “on a cluster” is a hybrid's on the slab, corrected to the named method on a cluster that is cut from it, and so isn't independent of that hybrid's."}, {"for": ["1, (*Ge)(*GeH)GeCl₂, bond to *Ge (a back bond)", "1, (*Ge)(*GeH)GeCl₂, bond to *GeH (a chain bond)"], "about": "Plane-wave PAW DFT on slabs in the DFT code, with no zero-point terms. A learned potential proposed the structures, r²SCAN+rVV10 converged them, and any other method is a single point on those. For five abstractions of H from silanes and germane by H or Br atoms in the gas, whose measured activation energies are 0.03 to 0.22 eV, r²SCAN+rVV10 and HSE06-D3(BJ) gave no barrier, and CCSD(T) on r²SCAN+rVV10's paths was 67% too low, so all missed our mark. The highest step of one atom's removal didn't predict the measured activation energies of eight whole etches of Si and SiO₂, and missed our mark. Three of those, all by halogens or their atoms, had a stage for which no path to a stable product was found, and the other five were off by 0.8 eV on average (about 80%). RPBE has no dispersion term, so can put a state that dispersion binds, as it does a large adsorbed molecule, far too high. The methods' agreement is therefore also counted without it."}], "members": [{"member": "0, (*Ge)(*GeH)₂GeCl, bond to *Ge (a back bond)", "note": "Its own record lists a doubt.", "r²SCAN+rVV10": -1.66, "HSE06-D3(BJ)": -1.57, "rev-vdW-DF2": -1.73, "RPBE": -1.44, "ωB97M-V on a cluster": -1.6}, {"member": "1, (*Ge)(*GeH)GeCl₂, bond to *Ge (a back bond)", "note": "Its own record lists a doubt. Earlier steps pressed their atoms into a tight place, and the value includes the relief of any strain there.", "r²SCAN+rVV10": -2.69, "HSE06-D3(BJ)": -2.56, "rev-vdW-DF2": -2.72, "RPBE": -2.81}, {"member": "1, (*Ge)(*GeH)GeCl₂, bond to *GeH (a chain bond)", "note": "In its only product the radical lies nearer the bond's other atom, so its value isn't this step's. Earlier steps pressed their atoms into a tight place, and the value includes the relief of any strain there."}], "agreement": {"margin": 0.03, "all methods but RPBE and ωB97M-V on a cluster": {"on_each_member's_sign": {"agree": 2, "disagree": 0}, "on_each_pair's_order": {"agree": 1, "disagree": 0}}, "all methods": {"on_each_member's_sign": {"agree": 2, "disagree": 0}, "on_each_pair's_order": {"agree": 1, "disagree": 0}}, "HSE06-D3(BJ) against r²SCAN+rVV10": {"on_each_member's_sign": {"agree": 2, "disagree": 0}, "on_each_pair's_order": {"agree": 1, "disagree": 0}, "mean_difference": 0.11, "mean_absolute_difference_as_percent_of_the_mean_size": 5.1, "mean_absolute_difference_in_changes_between_members_as_percent_of_their_mean_size": 3.9}, "rev-vdW-DF2 against r²SCAN+rVV10": {"on_each_member's_sign": {"agree": 2, "disagree": 0}, "on_each_pair's_order": {"agree": 1, "disagree": 0}, "mean_difference": -0.05, "mean_absolute_difference_as_percent_of_the_mean_size": 2.3, "mean_absolute_difference_in_changes_between_members_as_percent_of_their_mean_size": 3.9}, "RPBE against r²SCAN+rVV10": {"on_each_member's_sign": {"agree": 2, "disagree": 0}, "on_each_pair's_order": {"agree": 1, "disagree": 0}, "mean_difference": 0.05, "mean_absolute_difference_as_percent_of_the_mean_size": 7.8, "mean_absolute_difference_in_changes_between_members_as_percent_of_their_mean_size": 33.0}}}]}